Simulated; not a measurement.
{"formula": "Rb5NpS6", "space_group": "C2/m", "property": "electric field gradients and quadrupole couplings", "method": {"name": "r²SCAN+rVV10", "program": "dft", "known_error": "In our tests on 74 crystals, 83 quadrupole couplings of various elements lay typically 10% from the measured ones, and within 25% four times in five, though small ones can be far off."}, "notes": ["The gradients are for atoms at rest. Vzz is the tensor's principal value of largest size. A coupling is the size of eQVzz/h, for the isotope's tabulated quadrupole moment Q (Stone, IAEA, INDC(NDS)-0833, 2021). A site's number counts its element's sites in the structure's order.", "Spin–orbit coupling is left out, which can move the gradients at and beside Np. In our tests it moved some heavy elements' by next to nothing, and Bi's in Bi₂Se₃ by over half.", "The remaining notes are on the crystal's structure and ground state.", "With spin–orbit coupling a gap in r²SCAN+rVV10 is usually too narrow, so it needn't be nearer the real one than the gap without."], "caution": "The crystal's structure or ground state is in some doubt; see the notes after the results.", "values": {"sites": {"Rb1": {"Vzz_1e21_V_per_m2": -8.76, "asymmetry": 0.74, "Vzz_axis": "at 34° to its shortest bond (to S)", "isotope": "87Rb", "quadrupole_coupling_size_MHz": 28.3, "highest_NQR_line_MHz": 15.4}, "Rb2": {"Vzz_1e21_V_per_m2": -4.13, "asymmetry": 0.4, "Vzz_axis": "at 20° to its shortest bond (to S)", "isotope": "87Rb", "quadrupole_coupling_size_MHz": 13.3, "highest_NQR_line_MHz": 6.84}, "Rb3": {"Vzz_1e21_V_per_m2": 4.73, "asymmetry": 0.18, "Vzz_axis": "at 64° to its shortest bond (to S)", "isotope": "87Rb", "quadrupole_coupling_size_MHz": 15.3, "highest_NQR_line_MHz": 7.69}, "Np": {"Vzz_1e21_V_per_m2": null}, "S1": {"Vzz_1e21_V_per_m2": 3.17, "asymmetry": 0.08, "isotope": "33S", "quadrupole_coupling_size_MHz": 5.32, "highest_NQR_line_MHz": 2.66}, "S2": {"Vzz_1e21_V_per_m2": 3.28, "asymmetry": 0.06, "isotope": "33S", "quadrupole_coupling_size_MHz": 5.5, "highest_NQR_line_MHz": 2.75}}}, "structure": {"cell": {"a": 7.913, "b": 13.426, "c": 7.643, "beta": 110.26}, "sites": [["Rb", "2a", 0, 0, 0], ["Rb", "4g", 0, 0.3208, 0], ["Rb", "4h", 0, 0.1637, 0.5], ["Np", "2d", 0, 0.5, 0.5], ["S", "4i", 0.3131, 0, 0.7049], ["S", "8j", 0.1992, 0.3671, 0.7025]], "relaxed_in": "r²SCAN+rVV10", "starting_structure": "a calculated one from the Alexandria database"}, "ground_state": {"method": "r²SCAN+rVV10", "program": "dft", "energy_above_hull_meV_per_atom": 118, "magnetic_order": "none"}, "notes_on_the_results": {"notes": ["In 10²¹ V/m², Vzz comes out as −2.93 (asymmetry 0.29) at Np. That isn't given as a value, since the f shell may be partly filled, and this calculation can't be relied on for which of its orbitals are filled.", "The remaining notes are on the crystal's structure and ground state.", "At its size, the gap in r²SCAN+rVV10 is typically 20 to 40% too narrow, by our tests, and can be under half the real one."]}, "run_times": {"this_property": ["r²SCAN+rVV10 single point with electric field gradients (12 atoms, 5×5×5 k-mesh): 24 s on 16 vCPUs (Intel Xeon)."]}}